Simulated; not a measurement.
{"formula": "Ca6Ag2AuN", "space_group": "P2_1/c", "property": "electric field gradients and quadrupole couplings", "method": {"name": "r²SCAN", "program": "dft", "known_error": "These runs use's own PAW data, which differ from the ground state's."}, "notes": ["The gradients are for atoms at rest. Vzz is the tensor's principal value of largest size. A coupling is the size of eQVzz/h, for the isotope's tabulated quadrupole moment Q (Stone, IAEA, INDC(NDS)-0833, 2021). A site's number counts its element's sites in the structure's order.", "Spin–orbit coupling is left out, which can move the gradients at and beside Au. In our tests it moved some heavy elements' by next to nothing, and Bi's in Bi₂Se₃ by over half."], "caution": "Some of these results are doubtful; see the notes after them.", "values": {"sites": {"Ca1": {"Vzz_1e21_V_per_m2": -4.68, "asymmetry": 0.11, "isotope": "43Ca", "quadrupole_coupling_size_MHz": 4.62, "highest_NQR_line_MHz": 0.988}, "Ca2": {"Vzz_1e21_V_per_m2": -4.9, "asymmetry": 0.1, "isotope": "43Ca", "quadrupole_coupling_size_MHz": 4.83, "highest_NQR_line_MHz": 1.03}, "Ca3": {"Vzz_1e21_V_per_m2": -5.14, "asymmetry": 0.25, "isotope": "43Ca", "quadrupole_coupling_size_MHz": 5.07, "highest_NQR_line_MHz": 1.08}, "Ag": {"Vzz_1e21_V_per_m2": 3.31, "asymmetry": 0.44}, "Au": {"Vzz_1e21_V_per_m2": -2.43, "asymmetry": 0.83, "Vzz_axis": "at 80° to its shortest bond (to Ca)", "isotope": "197Au", "quadrupole_coupling_size_MHz": 32.1, "highest_NQR_line_MHz": 17.8}, "N": {"Vzz_1e21_V_per_m2": 0.52, "asymmetry": 0.66, "isotope": "14N", "quadrupole_coupling_size_MHz": 0.258, "highest_NQR_line_MHz": 0.236}}}, "structure": {"cell": {"a": 6.952, "b": 7.561, "c": 12.137, "beta": 123.04}, "sites": [["Ca", "4e", 0.1592, 0.1681, 0.451], ["Ca", "4e", 0.2876, 0.7163, 0.4465], ["Ca", "4e", 0.384, 0.0288, 0.272], ["Ag", "4e", 0.2088, 0.0864, 0.7478], ["Au", "2a", 0, 0, 0], ["N", "2d", 0.5, 0, 0.5]], "relaxed_in": "r²SCAN", "starting_structure": "a calculated one from the Alexandria database"}, "ground_state": {"method": "r²SCAN", "program": "dft", "energy_above_hull_meV_per_atom": 60, "magnetic_order": "none"}, "notes_on_the_results": {"notes": ["At Au, a coarser mesh of k-points changes the gradient by 10%.", "By Löwdin's projections in the DFT code, Au's d orbitals hold 9.68 electrons, and dxy + dx²−y² − (dxz + dyz)/2 − dz² is 0.00, with z along the axis of Vzz. These counts move charge from anions to cations, so they compare only between sites with like neighbours, and to about 0.03 electron. A positive imbalance makes Vzz more positive, but uneven p orbitals, which aren't counted, often outweigh it.", "The gradient at Au is less sure than the known error says. Those of linear gold(I) were 11 to 38% too small, and those of square-planar gold(III) up to 1.9 mm/s off, most of all where the measured one is near zero.", "At Ca1, Ca2, Ca3, Ag and N, a coarser mesh of k-points may change the gradient by up to a quarter, or by 0.04 × 10²¹ V/m² where it is small.", "Where the asymmetry is near 1, Vzz's sign and axis say little."]}, "run_times": {"this_property": ["r²SCAN single point with electric field gradients (20 atoms, 360 k-points): 52 s on 16 vCPUs (Intel Xeon).", "r²SCAN single point with electric field gradients on a coarser k-mesh as a check (20 atoms, 168 k-points): 2.7 min on 4 vCPUs (Intel Xeon).", "r²SCAN single point (20 atoms, 168 k-points): 46 s on 16 vCPUs (Intel Xeon).", "Together these used 37 vCPU-minutes."]}}